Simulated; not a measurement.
{"formula": "ZnSe", "space_group": "R3m", "property": "Seebeck coefficient against doping and temperature", "of": {"carriers": "holes"}, "method": {"name": "Boltzmann equation at a constant relaxation time, on HSE06's bands with spin–orbit coupling, as our own script fitted them to its levels and r²SCAN's", "program": "The DFT code and BoltzTraP2 26.3.1", "known_error": "In our only tests with gaps over 1 eV in r²SCAN, on three oxides and TiCoSb, whose gaps reach 2.2 eV, it fell short of all 14 measured coefficients, typically by a third. Our checks add no k-points between the lines that a note describes, so a value can occasionally be off by several times what they show, above all where many bands cross near an edge, as in a supercell."}, "notes": ["Each mass is that of one parabolic band with as many holes and the same conductivity or Seebeck coefficient.", "The values without an axis are for grains of all orientations side by side.", "While one sign of carrier conducts, the coefficient depends on how the relaxation time changes with energy, and not on its length. The second set of values has scattering in proportion to the density of states, which in doped crystals missed measurements by more, nearly always falling short, and sometimes had the wrong sign.", "Doping only moves the Fermi level in the static crystal's bands, which is crude at 10²¹ per cm³. Phonon drag and polarons are left out, and whether the crystal can be so doped or so heated isn't calculated.", "The remaining notes are on the crystal's structure and ground state.", "The gap in r²SCAN is typically 20 to 30% too narrow, by our tests."], "caution": "Some of these results are doubtful; see the notes after them.", "values": {"net_doping_per_cm3": [1e+18, 1e+19, 1e+20, 1e+21], "seebeck_coefficient_microvolt_per_K": {"300 K": [481, 291, 131, 36], "600 K": [590, 393, 206, 73], "900 K": [650, 452, 260, 109]}, "seebeck_coefficient_with_scattering_by_density_of_states_microvolt_per_K": {"300 K": [382, 200, 86, 11], "600 K": [512, 318, 147, 28], "900 K": [577, 380, 193, 51]}, "seebeck_coefficient_by_axis_microvolt_per_K": {"a": {"300 K": [470, 282, 128, 37], "600 K": [587, 390, 206, 76], "900 K": [651, 453, 262, 113]}, "c": {"300 K": [514, 318, 136, 33], "600 K": [597, 399, 206, 67], "900 K": [648, 450, 256, 100]}}, "conductivity_over_relaxation_time_1e18_per_ohm_m_s": {"300 K": [0.036, 0.35, 3.3, 26], "600 K": [0.032, 0.32, 3.1, 26], "900 K": [0.03, 0.3, 2.9, 25]}, "conductivity_over_relaxation_time_by_axis_1e18_per_ohm_m_s": {"a": {"300 K": [0.04, 0.39, 3.4, 28], "600 K": [0.034, 0.34, 3.3, 28], "900 K": [0.032, 0.32, 3.1, 27]}, "c": {"300 K": [0.026, 0.27, 2.9, 22], "600 K": [0.027, 0.27, 2.7, 21], "900 K": [0.026, 0.26, 2.5, 21]}}, "fermi_level_below_the_valence_band_top_eV": {"300 K": [-0.07, -0.01, 0.08, 0.31], "600 K": [-0.21, -0.09, 0.05, 0.3], "900 K": [-0.38, -0.2, -0.01, 0.28]}, "conductivity_mass_in_electron_masses": {"300 K": [0.79, 0.81, 0.86, 1.1], "600 K": [0.88, 0.88, 0.91, 1.1], "900 K": [0.95, 0.95, 0.97, 1.1]}, "seebeck_mass_in_electron_masses": {"300 K": [0.91, 0.95, 1.1, 1.2], "600 K": [1.1, 1.1, 1.1, 1.3], "900 K": [1.1, 1.1, 1.1, 1.3]}, "highest_power_factor_over_relaxation_time_1e10_W_per_m_K2_s": {"300 K": 5.6, "600 K": 15, "900 K": 30}, "doping_at_that_power_factor_per_cm3": {"300 K": 1e+20, "600 K": 3e+20, "900 K": 1e+21}, "seebeck_coefficient_at_that_power_factor_microvolt_per_K": {"300 K": 126, "600 K": 138, "900 K": 109}, "gap_of_these_bands_eV": 2.32}, "structure": {"cell": {"a": 4.001, "c": 49.239}, "sites": [["Zn", "3a", 0, 0, 0], ["Zn", "3a", 0, 0, 0.1334], ["Zn", "3a", 0, 0, 0.2668], ["Zn", "3a", 0, 0, 0.4001], ["Zn", "3a", 0, 0, 0.5335], ["Se", "3a", 0, 0, 0.0499], ["Se", "3a", 0, 0, 0.1833], ["Se", "3a", 0, 0, 0.3166], ["Se", "3a", 0, 0, 0.45], ["Se", "3a", 0, 0, 0.5834]], "relaxed_in": "r²SCAN", "starting_structure": "a calculated one from the Alexandria database"}, "ground_state": {"method": "r²SCAN", "program": "dft", "energy_above_hull_meV_per_atom": 0, "magnetic_order": "none"}, "notes_on_the_results": {"notes": ["The bands are r²SCAN's, corrected by a fit to HSE06's own levels at 34 k-points. Near the edges the fit misses a point that is left out of it by about 2 meV, on average.", "The bands have a gap of 2.32 eV, against a gap of 1.79 eV in r²SCAN with spin–orbit coupling.", "The sums count the calculated bands' states within 1.2 eV of the band edges, with BoltzTraP2's limit on the Fermi function's argument (fd._FD_XMAX) set to 60. For the second set, our script finds the mean squared velocity at each energy in bins of 0.005 meV, on up to eight randomly shifted k-meshes.", "BoltzTraP2 interpolated the bands from 423 k-points that symmetry leaves distinct, and misses further points near the edges by about 1 meV. The crystal's lattice planes lie up to 16.4 Å apart, so each k-point near a band edge was put on a line of 16 across the zone, at right angles to those planes. As a check, the sums were repeated with lines of half as many, and with a Fourier series that is smoother from one line to the next, each time with other random shifts. That changes the given tables of Seebeck coefficients and conductivities by 3% or less, with a coefficient's size taken as at least 86 μV/K and at most 500.", "The highest power factor is sought among the dopings of 10¹⁷ to 10²¹ per cm³ that give the coefficient the carriers' own sign, and leave the Fermi level within 0.5 eV of the gap. At 900 K it is still rising at one of those limits."]}, "run_times": {"this_property": ["r²SCAN+SOC single point with band energies, 3 runs (10 atoms, 49 k-points): from 20 s (bands at 21 k-points) to 35 s (bands at 47 k-points) on 16 vCPUs (Intel Xeon), summing to 79 s.", "r²SCAN+SOC single point with band energies, 2 runs (10 atoms, 49 k-points): 17 s (bands at 3 k-points) and 32 s (bands at 4 k-points) on 4 vCPUs (Intel Xeon).", "Gaussian-process model of a hybrid's correction to the bands, 3 runs: 1 s each on 4 vCPUs (AMD EPYC), summing to 3 s.", "HSE06+SOC single point with band energies, 2 runs (10 atoms, 16 k-points, light settings): 7.0 min (bands at 12 k-points) and 23 min (bands at 18 k-points) on 16 vCPUs (Intel Xeon).", "r²SCAN+SOC single point with band energies, 4 runs (10 atoms, 49 k-points): from 39 s (bands at 89 k-points) to 63 s (bands at 90 k-points) on 16 vCPUs (Intel Xeon), summing to 3.7 min.", "BoltzTraP2, band interpolation and Boltzmann transport, 3 runs (10 atoms, 30 bands): from 56 s to 63 s (both of those: 423 irreducible k-points) on 4 vCPUs (AMD EPYC), summing to 3.0 min.", "Together these used 9.7 vCPU-hours."]}}